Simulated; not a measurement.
{"material": "amorphous SiO₂/largely crystalline HfO₂ with an oxide layer of 75% Mg and 25% Y", "family": "dipole layers between amorphous silica and largely crystalline hafnia", "design": {"dopant": "Mg", "codopant": "Y", "share": 25}, "added_cations_1e14_per_cm2": {"Mg": 5.44, "Y": 1.81}, "method": "Learned potentials made this structure. NEP89 quenched the two films, and PET-MAD relaxed them, and then, with every mass set to 25 u, melted the middle of the stack at 5000 K, held it at 3200 K for 4.5 ps, cooled it to 1400 K in 9 ps and then to 100 K, and relaxed it. r²SCAN at 500 eV (PAW, Γ point, dipole correction) then relaxed it for up to 12 steps, towards 0.12 eV/Å. Atoms tagged 0 stayed where the potentials put them, and those tagged 2 moved as one body. The undoped stacks' and crystalline oxides' values were calculated beforehand in the DFT code, with the same PAW files. A threshold shift is the vacuum step of a blank, which is the same stack with a layer of HfO₂, less this stack's.", "check_against_measurements": "This method missed its check: for six elements, differences between mean shifts were 0.32 V off, where 0.25 was allowed and predicting no change gives 0.44. That supports a large change's direction, and not its size. The other quantities are unchecked. Measured with Y alone, in other stacks: −0.14 V for 0.1 nm of its oxide, and −0.22 V for 0.7 nm (Zheng et al., IEEE Transactions on Electron Devices, 2022).", "limits": "There is no silicon channel, gate metal or fixed charge, and the layer was put at the interface by hand. The potentials have no explicit long-range electrostatics. PET-MAD's energies favour large dipoles more than r²SCAN's do, so it probably exaggerates differences between layers. The slab's free faces can set its gap. The melt's height is fixed by an assumed volume for each oxide, which the added thickness mostly repeats.", "note": "This is one small glass. Its step scatters from glass to glass by 0.6 to 1.2 V, depending on the layer, so only the mean of many is a prediction. A state's shares are as the DFT code divides it among the atoms, and another division would give other shares.", "zero_of_the_shifts": "The blank only adds HfO₂ to HfO₂, which should shift nothing, yet its vacuum step lies 0.26 ± 0.05 V from that of the stack with no layer, for an unknown cause. So the zero of these shifts is unsure by about that much, and those from the blank were mostly more negative than the measured ones.", "threshold_shift_of_all_cells_V": {"mean": -0.3, "standard_error": 0.068, "cells": 128, "mean_from_the_stack_with_no_layer": -0.035}, "r2SCAN": {"vacuum_step_hafnia_less_silica_eV": -1.645, "slab_gap_eV": 4.158, "highest_filled_state_shares": {"O": 0.92, "Si": 0.02, "Hf": 0.05, "Mg": 0.01, "Y": 0.0}, "lowest_empty_state_shares": {"O": 0.39, "Si": 0.0, "Hf": 0.6, "Mg": 0.0, "Y": 0.0}, "threshold_shift_V": 0.101, "largest_force_left_eV_per_angstrom": 0.068, "dopants": {"Mg": {"effective_coordination_number": 4.17, "oxygen_bond_angstrom": 2.013, "share_of_its_oxygens_on_Si": 0.75, "share_of_its_oxygens_on_Hf": 0.35}, "Y": {"effective_coordination_number": 5.36, "oxygen_bond_angstrom": 2.261, "share_of_its_oxygens_on_Si": 0.78, "share_of_its_oxygens_on_Hf": 0.22}}, "Si_O_Si_bridges": 41, "oxygens_on_one_Si": 15, "O_O_bonds": 0}, "structure_from_the_learned_potentials": {"cell_angstrom": [10.5, 10.5, 28.0], "elements": "O Si Si Si O O O Si O O O O O O O Si O O Si Si O O Si O O Si O O Si O Si O Si O Si O O O Si O O O O O Si Si O O O Si O O O O Si O O Si O O O O O Si O Si O Si Si Si O O O O O Hf O Hf O O Hf Hf Hf Hf Hf O O O Hf O O O O Hf O Hf O O O O O O O O O O O O O Hf O Hf Hf O Hf Hf O O O O Hf Hf O O O Hf O O Hf O Hf Hf Hf O O O Hf O O O O Hf O O O Mg O O O Mg O O Mg Mg Y Y O Mg O Mg O", "tags": "11101010011010101100010010001110100001111110111101101010100001010011101011112111111121212122222122121222122212212221111121112221112222112212212111111111111111111", "positions_angstrom": [[8.031, 6.505, 9.559], [7.609, 9.72, 10.023], [2.324, 10.021, 14.538], [6.634, 8.382, 7.305], [4.836, 0.038, 11.8], [3.826, 2.789, 8.62], [9.25, 9.958, 9.976], [9.465, 2.589, 8.073], [0.504, 2.255, 7.609], [1.112, 9.226, 11.5], [10.2, 5.01, 9.938], [0.215, 10.23, 7.567], [7.46, 8.83, 11.365], [9.564, 5.928, 5.886], [6.902, 0.646, 10.195], [0.152, 10.073, 5.931], [2.283, 4.575, 12.981], [6.918, 1.414, 12.698], [8.408, 1.641, 5.636], [4.251, 2.934, 7.08], [5.741, 6.997, 7.307], [8.632, 8.908, 13.818], [5.97, 5.375, 7.228], [7.142, 5.053, 6.164], [6.462, 4.934, 16.775], [5.689, 0.572, 5.898], [8.088, 7.968, 6.762], [10.138, 7.206, 8.196], [9.408, 3.814, 10.747], [0.226, 7.033, 13.127], [7.008, 5.348, 10.078], [8.391, 1.663, 7.271], [3.826, 3.041, 10.259], [6.766, 9.087, 8.747], [2.854, 0.858, 5.944], [1.548, 0.157, 5.272], [4.211, 0.313, 5.228], [1.179, 0.536, 9.779], [9.647, 6.483, 9.548], [4.248, 6.196, 12.859], [5.251, 2.532, 10.856], [2.204, 6.777, 11.396], [3.581, 4.62, 10.626], [4.683, 4.481, 6.781], [0.84, 7.582, 11.761], [7.679, 8.127, 12.802], [0.774, 9.547, 14.668], [9.48, 2.522, 9.711], [3.076, 2.492, 6.019], [5.979, 6.232, 12.793], [7.832, 4.18, 10.821], [6.43, 4.784, 8.664], [10.151, 7.449, 10.696], [9.149, 4.119, 7.676], [5.561, 4.677, 15.4], [2.651, 0.53, 7.554], [2.511, 0.622, 13.349], [9.586, 7.378, 6.663], [9.504, 0.503, 5.238], [8.792, 3.213, 5.237], [6.974, 1.133, 5.048], [6.08, 7.894, 13.311], [6.045, 9.573, 6.392], [5.977, 1.175, 11.43], [5.433, 1.809, 6.935], [8.686, 4.574, 6.183], [9.973, 3.789, 12.269], [0.066, 10.389, 10.83], [3.073, 5.476, 11.917], [1.196, 0.878, 8.188], [10.334, 0.892, 12.07], [10.424, 8.464, 5.765], [8.338, 2.582, 19.261], [3.022, 2.458, 17.252], [1.324, 3.009, 19.299], [8.505, 6.484, 17.259], [10.104, 1.307, 21.137], [3.201, 3.724, 18.853], [2.757, 0.252, 15.987], [2.777, 5.445, 17.952], [4.68, 1.275, 16.67], [9.953, 3.93, 18.88], [10.105, 9.336, 18.635], [6.632, 9.001, 18.813], [6.604, 5.086, 22.526], [1.492, 6.779, 15.514], [4.855, 9.038, 22.89], [4.826, 2.582, 19.344], [4.855, 7.67, 21.42], [4.408, 5.825, 15.7], [3.099, 3.836, 20.94], [6.603, 6.554, 21.131], [10.107, 3.835, 20.943], [10.103, 5.084, 22.529], [3.102, 1.306, 21.135], [8.448, 1.465, 17.32], [4.851, 3.789, 22.89], [1.356, 9.035, 22.892], [4.861, 7.91, 19.329], [10.103, 6.554, 21.136], [1.529, 10.497, 18.526], [1.356, 3.788, 22.902], [1.353, 0.977, 22.952], [8.353, 0.981, 22.951], [0.689, 1.892, 14.938], [8.35, 6.233, 22.949], [6.611, 3.833, 20.943], [4.855, 0.979, 22.944], [8.143, 5.034, 18.69], [4.854, 2.42, 21.419], [6.611, 9.083, 20.937], [1.212, 1.451, 16.813], [1.353, 7.669, 21.417], [1.352, 6.231, 22.95], [8.354, 7.672, 21.418], [1.426, 6.813, 17.413], [9.01, 6.189, 15.398], [8.115, 10.337, 18.53], [3.337, 8.79, 14.199], [10.058, 0.182, 17.012], [10.104, 10.332, 22.523], [3.128, 9.313, 18.803], [1.312, 8.015, 19.222], [4.992, 5.057, 18.957], [3.105, 6.555, 21.135], [6.606, 10.335, 22.522], [10.106, 9.084, 20.936], [6.477, 2.121, 17.416], [6.534, 3.738, 18.721], [8.414, 7.916, 19.241], [1.353, 2.422, 21.426], [8.356, 2.424, 21.424], [3.103, 10.331, 22.522], [8.359, 3.789, 22.901], [8.158, 1.468, 15.376], [10.033, 8.009, 17.134], [3.102, 5.084, 22.527], [6.607, 1.306, 21.132], [4.869, 10.288, 18.156], [4.855, 6.232, 22.952], [8.357, 9.038, 22.893], [4.773, 6.516, 17.634], [3.103, 9.083, 20.935], [3.25, 7.954, 17.346], [10.063, 2.738, 17.293], [9.396, 5.545, 13.468], [5.959, 5.913, 11.163], [2.688, 2.199, 11.052], [5.16, 3.108, 15.321], [5.016, 9.632, 13.6], [7.865, 6.508, 12.667], [6.26, 5.09, 13.977], [6.498, 1.885, 14.451], [10.347, 7.788, 14.915], [9.586, 0.411, 14.131], [1.402, 2.611, 12.914], [10.413, 5.576, 17.908], [3.145, 6.835, 14.512], [6.603, 7.581, 17.357], [2.924, 0.263, 11.48], [5.392, 0.375, 15.117]]}, "structure_after_r2SCAN": {"cell_angstrom": [10.5, 10.5, 28.0], "elements": "O Si Si Si O O O Si O O O O O O O Si O O Si Si O O Si O O Si O O Si O Si O Si O Si O O O Si O O O O O Si Si O O O Si O O O O Si O O Si O O O O O Si O Si O Si Si Si O O O O O Hf O Hf O O Hf Hf Hf Hf Hf O O O Hf O O O O Hf O Hf O O O O O O O O O O O O O Hf O Hf Hf O Hf Hf O O O O Hf Hf O O O Hf O O Hf O Hf Hf Hf O O O Hf O O O O Hf O O O Mg O O O Mg O O Mg Mg Y Y O Mg O Mg O", "tags": "11101010011010101100010010001110100001111110111101101010100001010011101011112111111121212122222122121222122212212221111121112221112222112212212111111111111111111", "positions_angstrom": [[7.958, 6.555, 9.488], [7.541, 9.859, 9.958], [2.104, 10.167, 14.4], [6.634, 8.382, 7.305], [4.707, 0.175, 11.657], [3.826, 2.789, 8.62], [9.172, 10.127, 9.901], [9.465, 2.589, 8.073], [0.504, 2.255, 7.609], [0.954, 9.33, 11.486], [10.134, 5.102, 9.973], [0.215, 10.23, 7.567], [7.38, 9.044, 11.339], [9.564, 5.928, 5.886], [6.775, 0.772, 10.034], [0.152, 10.073, 5.931], [2.197, 4.786, 12.857], [6.863, 1.426, 12.568], [8.408, 1.641, 5.636], [4.251, 2.934, 7.08], [5.741, 6.997, 7.307], [8.468, 9.047, 13.786], [5.97, 5.375, 7.228], [7.142, 5.053, 6.164], [6.099, 5.094, 16.545], [5.689, 0.572, 5.898], [8.088, 7.968, 6.762], [10.138, 7.206, 8.196], [9.334, 3.885, 10.737], [0.088, 7.119, 13.022], [6.952, 5.413, 10.049], [8.391, 1.663, 7.271], [3.768, 3.17, 10.218], [6.766, 9.087, 8.747], [2.854, 0.858, 5.944], [1.548, 0.157, 5.272], [4.211, 0.313, 5.228], [1.175, 0.581, 9.78], [9.563, 6.55, 9.532], [4.088, 6.453, 12.624], [5.184, 2.697, 10.871], [2.012, 6.896, 11.199], [3.494, 4.767, 10.475], [4.683, 4.481, 6.781], [0.677, 7.698, 11.664], [7.53, 8.283, 12.744], [0.547, 9.741, 14.5], [9.455, 2.59, 9.714], [3.076, 2.492, 6.019], [5.809, 6.418, 12.638], [7.766, 4.265, 10.834], [6.43, 4.784, 8.664], [9.953, 7.603, 10.644], [9.149, 4.119, 7.676], [5.238, 4.837, 15.156], [2.651, 0.53, 7.554], [2.392, 0.783, 13.244], [9.586, 7.378, 6.663], [9.504, 0.503, 5.238], [8.792, 3.213, 5.237], [6.974, 1.133, 5.048], [5.92, 8.06, 13.195], [6.045, 9.573, 6.392], [5.887, 1.273, 11.308], [5.433, 1.809, 6.935], [8.686, 4.574, 6.183], [9.869, 3.879, 12.267], [-0.025, 10.507, 10.79], [2.947, 5.648, 11.731], [1.196, 0.878, 8.188], [10.243, 1.057, 11.977], [10.424, 8.464, 5.765], [8.027, 2.796, 18.983], [2.743, 2.7, 16.96], [1.015, 3.175, 18.995], [8.208, 6.716, 17.049], [9.781, 1.531, 20.845], [2.892, 3.936, 18.571], [2.504, 0.387, 15.873], [2.479, 5.653, 17.69], [4.391, 1.476, 16.43], [9.641, 4.139, 18.599], [9.784, 9.554, 18.37], [6.297, 9.216, 18.523], [6.281, 5.31, 22.233], [1.195, 6.934, 15.315], [4.533, 9.262, 22.598], [4.507, 2.787, 19.052], [4.533, 7.894, 21.127], [4.08, 5.976, 15.429], [2.777, 4.06, 20.647], [6.281, 6.778, 20.839], [9.785, 4.059, 20.65], [9.781, 5.308, 22.236], [2.779, 1.53, 20.842], [8.155, 1.685, 17.075], [4.528, 4.013, 22.598], [1.034, 9.259, 22.599], [4.537, 8.109, 19.043], [9.78, 6.778, 20.843], [1.204, 10.714, 18.311], [1.033, 4.012, 22.61], [1.03, 1.201, 22.66], [8.031, 1.205, 22.659], [0.478, 2.059, 14.771], [8.028, 6.457, 22.657], [6.288, 4.057, 20.65], [4.532, 1.203, 22.652], [7.831, 5.228, 18.408], [4.532, 2.644, 21.126], [6.289, 9.307, 20.644], [0.933, 1.669, 16.654], [1.03, 7.893, 21.124], [1.03, 6.455, 22.657], [8.032, 7.896, 21.125], [1.124, 7.018, 17.191], [8.744, 6.339, 15.231], [7.792, 10.529, 18.24], [3.092, 8.918, 14.044], [9.758, 0.402, 16.769], [9.781, 10.556, 22.23], [2.821, 9.525, 18.504], [1.01, 8.243, 18.956], [4.674, 5.269, 18.704], [2.783, 6.779, 20.843], [6.284, 10.559, 22.229], [9.783, 9.308, 20.643], [6.177, 2.319, 17.159], [6.213, 3.949, 18.432], [8.095, 8.123, 18.964], [1.03, 2.646, 21.134], [8.033, 2.648, 21.132], [2.78, 10.555, 22.229], [8.036, 4.013, 22.608], [7.914, 1.744, 15.146], [9.736, 8.232, 16.878], [2.78, 5.308, 22.234], [6.285, 1.53, 20.839], [4.592, 10.488, 17.921], [4.533, 6.455, 22.66], [8.035, 9.262, 22.6], [4.458, 6.708, 17.356], [2.78, 9.307, 20.642], [2.947, 8.157, 17.074], [9.766, 2.962, 17.017], [9.231, 5.651, 13.377], [5.853, 6.032, 11.034], [2.598, 2.376, 10.996], [4.848, 3.268, 15.049], [4.789, 9.752, 13.455], [7.707, 6.672, 12.567], [6.021, 5.238, 13.783], [6.246, 2.06, 14.229], [10.082, 8.001, 14.734], [9.339, 0.63, 13.963], [1.315, 2.789, 12.85], [10.111, 5.82, 17.735], [2.796, 6.942, 14.242], [6.283, 7.778, 17.084], [2.796, 0.436, 11.365], [5.152, 0.55, 14.921]]}, "run_times": ["melt and quench of 2 cells with the learned potential PET-MAD, 64 runs (161 atoms): 2,203 to 5,291 s each on 4 vCPUs (AMD EPYC, Intel Xeon).", "r²SCAN relaxation, 128 runs (161 atoms): 107 to 1,640 s each on 16 vCPUs (AMD EPYC, Intel Xeon).", "HSE06 single point, 4 runs (161 atoms): 355 to 599 s each on 16 vCPUs (AMD EPYC)."]}